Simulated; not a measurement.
{"series": "A metal's adatom takes a ligand from the terrace and desorbs (the metal and its face: Co on Co(0001); the element that it takes: F; the atoms of that element that it already has: 1; its other ligands, which are O atoms: 0)", "what_changes": "the atoms of that element on the cell's terrace", "about": "These values are gathered from the members' own records, and the series may have further members that aren't given here. A pair of members is compared in the methods that have both. The methods disagree on it if two put it in opposite orders, each by more than any stated margin, and it's otherwise too close to tell if one is within that margin. Signs are counted likewise. A percentage is null where the mean size is within the margin. Agreement between methods doesn't show that they're right.", "quantities": [{"quantity": "the barrier to the ligand's uptake, from the lowest earlier minimum, in eV"}, {"quantity": "the reaction energy of the ligand's uptake, to the lowest adsorbed product found, in eV", "methods_and_checks": ["Plane-wave PAW DFT on slabs in the DFT code, with no zero-point terms. A learned potential proposed the structures, r²SCAN+rVV10 converged them, and any other method is a single point on those. This sort of step hasn't been checked against measurements. In a related check of 14 measured bonds of H, O, Cl and I atoms to metals, r²SCAN+rVV10 overbound by a mean 12% (28% in the four with a halogen), where RPBE erred by 5%. The methods' agreement is therefore also counted without them."], "agreement": {"margin": 0.03, "rev-vdW-DF2 against r²SCAN+rVV10": {"on_each_pair's_order": {"agree": 3, "disagree": 0}, "mean_difference": -0.417, "mean_absolute_difference_as_percent_of_the_mean_size": 240.4}, "RPBE against r²SCAN+rVV10": {"on_each_pair's_order": {"agree": 3, "disagree": 0}, "mean_difference": -0.293, "mean_absolute_difference_as_percent_of_the_mean_size": 169.2}}}, {"quantity": "the desorption energy of the lowest adsorbed product found, in eV", "methods_and_checks": ["Plane-wave PAW DFT on slabs in the DFT code, with no zero-point terms. A learned potential proposed the structures, r²SCAN+rVV10 converged them, and any other method is a single point on those. This sort of step hasn't been checked against measurements. In a related check of 14 measured bonds of H, O, Cl and I atoms to metals, r²SCAN+rVV10 overbound by a mean 12% (28% in the four with a halogen), where RPBE erred by 5%. The methods' agreement is therefore also counted without them."], "agreement": {"margin": 0.03, "all methods but RPBE": {"on_each_pair's_order": {"agree": 2, "disagree": 0, "too_close_to_tell": 1}}, "all methods": {"on_each_pair's_order": {"agree": 2, "disagree": 0, "too_close_to_tell": 1}}, "rev-vdW-DF2 against r²SCAN+rVV10": {"on_each_pair's_order": {"agree": 2, "disagree": 0, "too_close_to_tell": 1}, "mean_difference": 0.02, "mean_absolute_difference_as_percent_of_the_mean_size": 1.6}, "RPBE against r²SCAN+rVV10": {"on_each_pair's_order": {"agree": 2, "disagree": 0, "too_close_to_tell": 1}, "mean_difference": -1.04, "mean_absolute_difference_as_percent_of_the_mean_size": 42.0}}}, {"quantity": "the reaction energy, to the product in the gas, in eV", "methods_and_checks": ["Plane-wave PAW DFT on slabs in the DFT code, with no zero-point terms. A learned potential proposed the structures, r²SCAN+rVV10 converged them, and any other method is a single point on those. This sort of step hasn't been checked against measurements. In a related check of 14 measured bonds of H, O, Cl and I atoms to metals, r²SCAN+rVV10 overbound by a mean 12% (28% in the four with a halogen), where RPBE erred by 5%. The methods' agreement is therefore also counted without them."], "agreement": {"margin": 0.03, "all methods but RPBE": {"on_each_pair's_order": {"agree": 3, "disagree": 0}}, "all methods": {"on_each_pair's_order": {"agree": 3, "disagree": 0}}, "rev-vdW-DF2 against r²SCAN+rVV10": {"on_each_pair's_order": {"agree": 3, "disagree": 0}, "mean_difference": -0.393, "mean_absolute_difference_as_percent_of_the_mean_size": 14.9}, "RPBE against r²SCAN+rVV10": {"on_each_pair's_order": {"agree": 3, "disagree": 0}, "mean_difference": -1.34, "mean_absolute_difference_as_percent_of_the_mean_size": 50.5}}}]}